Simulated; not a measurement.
{"formula": "Li8Pb3", "space_group": "R-3m", "property": "phonon-limited electrical resistivity", "method": {"name": "Harmonic phonons and their coupling to the electrons by linear response in PBEsol, with spin–orbit coupling, and then the Boltzmann equation, whose result our own script scales to the converged plasma energy", "program": "dft", "known_error": "In our tests on 16 heavy metals it gave 0.6 to 1.3 times the measured resistivities, and typically 0.85 times."}, "notes": ["The mesh of phonons stands for a supercell 15 Å wide. The electrons' smearing of 0.4 eV, with which the phonons were calculated, can hide a weak charge-density wave. For the sums over the Fermi surface, the phonons and their coupling were interpolated onto a much denser mesh.", "The resistivity that is given without an axis is the inverse of the conductivity's mean over directions, the mean free path is a mean too, and the plasma energy a root mean square.", "In our tests on 19 superconductors, which were without spin–orbit coupling, λ in PBEsol missed the value inferred from experiment by a factor of 1.4 on average.", "It's in PBEsol since we don't run r²SCAN's linear response with spin–orbit coupling."], "caution": "Some of these results are doubtful; see the notes after them.", "values": {"resistivity_300K_microohm_cm": 27, "resistivity_by_axis_300K_microohm_cm": {"a": 21, "c": 53}, "resistivity_rise_300K_percent_per_K": 0.37, "resistivity_77K_microohm_cm": 4.5, "resistivity_of_8nm_wire_along_best_of_three_axes_300K_microohm_cm": 44, "current_weighted_mean_free_path_300K_nm": 9.4, "drude_lifetime_300K_fs": 13, "electronic_thermal_conductivity_by_wiedemann_franz_300K_W_per_m_K": 27, "plasma_energy_eV": 3.8, "plasma_energy_by_axis_eV": {"a": 4.2, "c": 2.7}, "root_mean_square_fermi_speed_1e6_m_per_s": 0.69, "states_of_both_spins_at_fermi_level_per_eV_per_atom": 0.21, "electron_phonon_coupling_lambda": 0.34, "transport_electron_phonon_coupling": 0.34, "phonon_energy_below_which_half_of_the_transport_coupling_lies_meV": 7.5, "phonon_energy_below_which_half_of_the_resistivity_at_77K_lies_meV": 6.1}, "structure": {"cell": {"a": 4.742, "c": 32.027}, "sites": [["Li", "6c", 0, 0, 0.0883], ["Li", "6c", 0, 0, 0.1787], ["Li", "6c", 0, 0, 0.273], ["Li", "6c", 0, 0, 0.362], ["Pb", "3a", 0, 0, 0], ["Pb", "6c", 0, 0, 0.4528]], "relaxed_in": "r²SCAN", "starting_structure": "a measured one from the Crystallography Open Database"}, "ground_state": {"method": "r²SCAN", "program": "dft", "energy_above_hull_meV_per_atom": 0, "magnetic_order": "none"}, "notes_on_the_results": {"notes": ["The values aren't for the structure given, but for the one to which it relaxes again in PBEsol without spin–orbit coupling, where its volume is 2.3% smaller.", "In μΩ cm, the resistivity is 1207 times the transport coupling, λ_tr, over the square of the plasma energy in eV, times 0.94 for how fully 300 K excites the phonons, and times 0.97 for the rest: the current favours the states that scatter least, and the bands change within kT of the Fermi level. The rise with temperature and the value at 77 K are by Ziman's formula, which at 77 K lay 10 to 80% above the full Boltzmann equation in our tests.", "The wire is a square one along a, the best of three directions at right angles, whose walls scatter every electron diffusely. Wires in other directions may differ: in our two tests on cubic metals, they gave up to 7% more in NiAl, and about twice as much in ReO₃.", "The mean free path isn't scaled to the converged plasma energy, and its convergence with the mesh for the Fermi surface wasn't checked. With an eighth of the points on the mesh for the Fermi surface, the resistivity comes out within 1%, and the wire's differs by under 1%. The full mesh's density of states is within 3% of the converged one. The phonons' own mesh wasn't refined. At q = (0, 0, 1.5) and q = (0.5, 0, 0.5) in the reciprocal axes of the cell that is given, where a distortion would double the primitive cell, the phonons are merely interpolated, so an instability there could be missed."]}, "run_times": {"this_property": ["PBEsol single point, 2 runs (11 atoms): 4 s (50 k-points) and 11 s (512 k-points) on 4 vCPUs (AMD EPYC).", "PBEsol relaxation (11 atoms, 242 k-points, 5 steps): 14 s on 4 vCPUs (AMD EPYC).", "PBEsol+SOC DFPT electron–phonon coupling with its ground state, Boltzmann resistivity and Eliashberg equations (11 atoms, 128 k-points, 16-point q-mesh, 3,456-point fine k- and q-mesh): 20 min on 60 vCPUs (AMD EPYC).", "Together these used 20 vCPU-hours."]}}